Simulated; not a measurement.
{"formula": "Rb2GaF5", "space_group": "P4/mmm", "property": "orbital make-up of the electronic states", "method": {"name": "r²SCAN, with Löwdin's projections of the states", "program": "our DFT code", "known_error": "In our tests on 61 crystals, our DFT code and VASP agreed within 0.05 eV on a centre and 1 point on a share nine times in ten, but another choice of orbitals often changes a share by 10 to 60% of itself, and typically moves a centre by 0.1 eV, or by 0.3 for an early metal's d and 0.7 for a metal's p."}, "notes": ["Our DFT code projects the states on free atoms' orbitals, made orthogonal by Löwdin's method, and our own script averages over energy, so counts and shares are approximate.", "A shell's centre is the mean energy of the middle 80% of its filled states, over all its element's atoms, and its marks are the means around their 10% and 90% points. Its count includes its share of the bonds, so a formally empty shell has one too.", "What a shell has below the lowest energy that is counted, as in the 2s bands of N, O and F, is left out, so its count can be short.", "Energies are from the valence-band top, and states are counted down to −12 eV, or −17 for Rb 4p and Ga 4s. A shell may have gaps between its marks, so its centre is a mean and needn't be a level. Weight in a distant band can pull a mark far out, and the centre too.", "The shares of the highest filled and the lowest empty state are means over any states that are degenerate with them. Those within 0.3 eV can differ, since a flatter band nearby can outweigh that state.", "These states are calculated without spin–orbit coupling, which would split Rb 4p.", "The remaining notes are on the crystal's structure and ground state.", "The gap of a halide in r²SCAN is typically 25 to 35% too narrow, by our tests."], "caution": "Some of these results are doubtful; see the notes after them.", "values": {"filled_shells": {"Rb 4p": {"electrons_per_atom": 6.0, "centre_eV": -6.76, "lower_mark_eV": -6.9, "upper_mark_eV": -6.6}, "Ga 4s": {"electrons_per_atom": 0.4, "centre_eV": -4.69, "lower_mark_eV": -5.4, "upper_mark_eV": -2.8}, "Ga 4p": {"electrons_per_atom": 0.6, "centre_eV": -2.91, "lower_mark_eV": -5.9, "upper_mark_eV": -1.5}, "F 2p": {"electrons_per_atom": 5.7, "centre_eV": -1.13, "lower_mark_eV": -3.3, "upper_mark_eV": -0.3}}, "shares_within_0.3_eV_of_the_valence_band_top_percent": {"F 2p": 98, "the rest": 2}, "shares_within_0.3_eV_of_the_conduction_band_bottom_percent": {"Ga 4s": 11, "F 2p": 6, "the rest": 83}, "shares_of_the_highest_filled_state_percent": {"F 2p": 100}, "shares_of_the_lowest_empty_state_percent": {"Ga 4s": 10, "F 2p": 4, "the rest": 85}}, "structure": {"cell": {"a": 6.188, "c": 3.912}, "sites": [["Rb", "2e", 0, 0.5, 0.5], ["Ga", "1a", 0, 0, 0], ["F", "1b", 0, 0, 0.5], ["F", "4j", 0.2136, 0.2136, 0]], "relaxed_in": "r²SCAN", "starting_structure": "a calculated one, made by putting other elements into a structure from the Materials Project or the Crystallography Open Database and relaxing it with the learned potential PET-OMat"}, "ground_state": {"method": "r²SCAN", "program": "our DFT code", "energy_above_hull_meV_per_atom": 8, "magnetic_order": "none"}, "notes_on_the_results": {"notes": ["The highest energy at which Rb 4p holds most of the states is −6.45 eV, and the next band begins 1.00 eV above that.", "The rest of the states lies in shells that aren't named, such as most elements' outer s, or in no orbital, as between the atoms. At the conduction-band bottom it is so large that the named shells are a poor description. Most metals' empty p shells aren't projected on, so their neighbours' counts and shares take in part of that weight.", "The remaining notes are on the crystal's structure and ground state.", "The crystal lies 8 meV per atom above another structure of this formula, one built by analogy with a form of Rb₂CrF₅, in space group Pnma."]}, "run_times": {"this_property": ["Our DFT code, r²SCAN single point with density of states (8 atoms, 112 k-points, 1,134-point k-mesh for the density of states): 4 s on 16 vCPUs (AMD EPYC)."]}}